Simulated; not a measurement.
{"conductor": "TaC (rock salt)", "boundary": "Σ3 (110) twist boundary", "disorientation_deg": 60.0, "series": ["The resistance of grain boundaries in TaC (rock salt): twist on (110)", "The resistance of the Σ3 (110) twist boundary in cubic conductors"], "method": "Landauer transmission at zero bias between two semi-infinite perfect crystals, from plane-wave PAW DFT in our DFT code, in r²SCAN, PBEsol, LAK (the meta-GGA of Lebeda, Aschebrock and Kümmel) and PBEsol+SOC (with spin–orbit coupling), all on one structure. The junction's potential comes from a slab of 196 atoms, with about 15 Å or more of each crystal, k-points that span 57 Å or more, Fermi–Dirac occupations at 300 K and no search for lower electronic states. Each crystal's potential comes from a bulk run of its own. The plane waves fade out smoothly around 390 eV in r²SCAN, 390 eV in PBEsol, 570 eV in LAK and 390 eV in PBEsol+SOC. The conductance per area, G, is averaged over the electrons' energies at 300 K, with the atoms at rest, and is summed over 614 inequivalent k-points in r²SCAN, which the program refined. With G₁ and G₂ the perfect crystals' ballistic conductances, the specific resistance is 1/G − (1/G₁ + 1/G₂)/2, a formula that takes the arriving electrons' directions to be randomised. 1 fΩ m² is 10⁻¹⁵ Ω m². In r²SCAN, PBEsol, LAK and PBEsol+SOC we left out the program's second self-consistent run, at 300 K and on refined k-points.", "structure_found_by": "The clean boundary is flat, ordered and at 0 K. 1,148 trials on interatomic potentials, ranked by the learned potential PET-MAD, proposed its forms, at the crystal's own composition. r²SCAN relaxed the best in a periodic bicrystal, whose boundaries are about 14 Å apart, and this is the lowest that ended soundly, or the simplest that ties with it. It was then set between two perfect crystals at r²SCAN's lattice, which were held at the offset of that bicrystal's grains, and r²SCAN relaxed the 21 Å between them again, in a slab with about 7 Å or more of each.", "tests": "On 15 ordered grain boundaries in 11 conductors, 25 Å of each crystal in the slab changed the resistance by at most 0.5%. Relaxing a region about 10 Å thicker around each of those boundaries changed its resistance by at most 2%. As a second code, SIESTA with TBtrans repeated 200 of our smaller ordered boundaries in PBEsol, on the same structures and by the same formula. Of those, 95 had a guest, and 183 were drawn at random. It gave no result on 2 more. Our DFT code's whole resistance differed from SIESTA's by a median 1.3%, and by at most 20%.", "lab_check": "We found no usable measurement of the resistance of a boundary or fault in such a compound. On elemental metals' clean boundaries this method missed its lab check, as in earlier studies, since real polycrystals resisted up to several times as much.", "doubts": ["Some of these results are doubtful; see the notes after them."], "results": {"r²SCAN": {"specific_resistance_fOhm_m2": 1.5, "conductance_per_fOhm_m2": 0.4123, "perfect_crystal's_ballistic_conductance_per_fOhm_m2": 1.08, "percent_of_channels_reflected": 61.7, "percent_that_must_reflect_for_want_of_a_channel_at_the_same_wavevector_of_this_cell": 9.5, "program's_estimate_of_the_k_sum's_error_in_the_conductance_percent": 0.6}, "PBEsol": {"specific_resistance_fOhm_m2": 1.47, "conductance_per_fOhm_m2": 0.4166, "perfect_crystal's_ballistic_conductance_per_fOhm_m2": 1.07, "percent_of_channels_reflected": 61.2, "percent_that_must_reflect_for_want_of_a_channel_at_the_same_wavevector_of_this_cell": 10.0, "program's_estimate_of_the_k_sum's_error_in_the_conductance_percent": 0.6}, "LAK": {"specific_resistance_fOhm_m2": 1.49, "conductance_per_fOhm_m2": 0.4141, "perfect_crystal's_ballistic_conductance_per_fOhm_m2": 1.08, "percent_of_channels_reflected": 61.7, "percent_that_must_reflect_for_want_of_a_channel_at_the_same_wavevector_of_this_cell": 9.0, "program's_estimate_of_the_k_sum's_error_in_the_conductance_percent": 0.7}, "PBEsol+SOC": {"specific_resistance_fOhm_m2": 1.48, "conductance_per_fOhm_m2": 0.414, "perfect_crystal's_ballistic_conductance_per_fOhm_m2": 1.07, "percent_of_channels_reflected": 61.4, "percent_that_must_reflect_for_want_of_a_channel_at_the_same_wavevector_of_this_cell": 10.0, "program's_estimate_of_the_k_sum's_error_in_the_conductance_percent": 0.6}}, "range_across_methods_as_percent_of_their_mean": 1.8, "resistivity_that_one_such_boundary_across_a_line_every_10_nm_would_add_uOhm_cm": {"r²SCAN": 15.0, "PBEsol": 14.7, "LAK": 14.9, "PBEsol+SOC": 14.8}, "copper_calculated_likewise": {"boundary": "Σ5 (210)[001] symmetric tilt boundary", "specific_resistance_fOhm_m2": {"r²SCAN": 0.142, "PBEsol": 0.14, "LAK": 0.146}, "this_boundary's_over_that": {"r²SCAN": 11, "PBEsol": 10, "LAK": 10}}, "the_boundary": {"about": "In r²SCAN, for the clean boundary in the periodic bicrystal. A bond joins unlike atoms within 2.79 Å. An atom is disturbed if its neighbours lie, as a root mean square, over a tenth of the shortest bond from their places in either grain.", "lattice_constants_A": [4.462, 4.462, 4.462], "energy_J_m2": 2.776, "excess_volume_A3_per_A2": 0.55, "repeat's_area_A2": 42.2, "the_boundary's_plane_is": "no mirror or glide plane", "disturbed_atoms_per_nm2": 52.1, "net_bonds_missing_per_nm2": 16.6, "shortest_distances_A": {"bicrystal": {"C–C": 1.52, "C–Ta": 2.02, "Ta–Ta": 2.6}, "bulk": {"C–C": 3.16, "C–Ta": 2.23, "Ta–Ta": 3.16}}}, "its_electrons": {"method": "r²SCAN", "percent_reflected_at_0.15_eV_below_the_Fermi_level_at_it_and_0.15_eV_above": [62, 62, 61], "least_and_most_Bader_charge_e": {"between_the_crystals": {"C": [-2.02, -1.41], "Ta": [1.56, 2.05]}, "in_the_lower_crystal": {"C": -2.01, "Ta": 2.01}}}, "structure": {"repeat_in_the_plane_A": [[5.4647, 0.0, 0.0], [0.0, 7.7282, 0.0]], "lower_crystal": {"fills_the_heights_below_A": 4.236, "vectors_A": [[-1.8216, -2.5761, 0.0], [3.6431, -2.5761, 0.0], [-0.9108, 2.5761, 1.5775]], "atoms_A": [["Ta", -0.455, 9.016, 5.025], ["C", 1.366, 7.728, 8.18]]}, "atoms_between_A": [["C", 3.186, 2.577, 5.019], ["C", 1.367, 0.002, 5.02], ["C", 5.008, 5.152, 5.023], ["Ta", 5.012, 1.286, 5.058], ["Ta", 3.19, 6.441, 5.046], ["Ta", 1.366, 3.871, 5.051], ["C", 2.278, 5.155, 6.608], ["C", 0.454, 2.575, 6.594], ["C", 4.096, -0.002, 6.61], ["Ta", 4.097, 3.863, 6.572], ["Ta", 2.28, 1.287, 6.581], ["Ta", 0.452, 6.442, 6.583], ["C", 1.366, -0.005, 8.179], ["C", 3.187, 2.574, 8.179], ["Ta", 1.342, 3.85, 8.152], ["Ta", 5.022, 1.294, 8.167], ["C", 5.016, 5.165, 8.19], ["Ta", 3.183, 6.437, 8.18], ["Ta", 4.089, 3.861, 9.729], ["C", 0.459, 2.559, 9.745], ["C", 2.28, 5.158, 9.746], ["Ta", 2.278, 1.289, 9.766], ["C", 4.107, 0.002, 9.775], ["Ta", 0.469, 6.46, 9.817], ["Ta", 1.404, 3.853, 11.277], ["C", 5.048, 5.211, 11.306], ["C", 3.179, 2.523, 11.317], ["Ta", 5.029, 1.271, 11.353], ["C", 1.365, 7.713, 11.414], ["Ta", 3.162, 6.484, 11.454], ["Ta", 4.18, 3.875, 12.634], ["Ta", 2.286, 1.311, 12.862], ["C", 2.238, 5.104, 12.878], ["C", 4.078, -0.002, 12.933], ["Ta", 0.374, 6.265, 12.993], ["C", 0.441, 2.573, 13.014], ["C", 1.057, 2.588, 14.399], ["C", 4.637, 5.1, 14.481], ["Ta", 4.775, 1.278, 14.55], ["Ta", 2.725, 3.944, 14.789], ["C", 0.155, 0.025, 16.064], ["C", 3.789, 2.57, 16.078], ["Ta", 3.88, 6.392, 16.09], ["Ta", 0.123, 3.907, 16.107], ["Ta", 1.92, 1.31, 16.14], ["C", 1.965, 5.224, 16.164], ["Ta", 1.086, 6.507, 17.579], ["C", 2.886, 0.032, 17.637], ["C", 4.704, 5.218, 17.649], ["C", 1.069, 2.587, 17.651], ["Ta", 4.671, 1.346, 17.668], ["Ta", 2.896, 3.861, 17.734], ["Ta", 0.165, 3.91, 19.21], ["Ta", 3.794, 6.497, 19.221], ["C", 0.151, 0.04, 19.248], ["C", 1.98, 5.189, 19.247], ["Ta", 1.976, 1.321, 19.245], ["C", 3.805, 2.605, 19.271], ["Ta", 1.075, 6.47, 20.828], ["C", 2.89, 0.033, 20.817], ["C", 4.715, 5.195, 20.807], ["C", 1.069, 2.621, 20.814], ["Ta", 4.702, 1.337, 20.834], ["Ta", 2.908, 3.894, 20.846], ["C", 1.982, 5.191, 22.395], ["C", 0.16, 0.04, 22.396], ["C", 3.802, 2.616, 22.407], ["Ta", 0.159, 3.906, 22.417], ["Ta", 3.805, 6.485, 22.411], ["Ta", 1.979, 1.321, 22.413], ["C", 4.712, 5.193, 23.978], ["C", 2.892, 0.04, 23.979], ["C", 1.072, 2.615, 23.978], ["Ta", 2.892, 3.91, 23.951], ["Ta", 1.069, 6.478, 23.954], ["Ta", 4.709, 1.329, 23.952]], "upper_crystal": {"fills_the_heights_above_A": 24.765, "vectors_A": [[1.8216, -2.5761, 0.0], [3.6431, 2.5761, 0.0], [-2.7323, 0.0, 1.5775]], "atoms_A": [["Ta", 2.891, 3.904, 20.821], ["C", 4.713, 5.192, 23.976]]}}, "notes_on_the_results": {"doubts": ["In the transmission's longer slab r²SCAN leaves a force of 0.42 eV/Å on a relaxed atom."]}, "run_times": ["r²SCAN relaxation between two leads, in our DFT code (124 atoms): 317 s on 32 vCPUs (AMD EPYC).", "r²SCAN transmission in our DFT code (196 atoms): 161 s on one H100.", "PBEsol transmission in our DFT code (196 atoms): 162 s on one H100.", "LAK transmission in our DFT code (196 atoms): 209 s on one H100.", "PBEsol+SOC transmission in our DFT code (196 atoms): 1,015 s on one H100."]}